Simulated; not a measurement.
{"formula": "Ac2BiNiO6", "space_group": "C2/m", "property": "Bader charges", "method": {"name": "r²SCAN+U (U = 2.4 eV on Ni), with Bader's analysis of the density", "program": "our DFT code", "known_error": "In our tests on over 100 crystals, our DFT code's and VASP's mean charges of an element differed by 0.01 e in the median, and by about 0.3 e at most, in perchlorates, where our DFT code's match a calculation with all the electrons."}, "notes": ["A Bader charge is not an oxidation state: in a salt it's usually smaller, and in an alloy it also counts how the atoms share the space.", "Our own script averages the atoms' charges, and gives any maximum of the density on a bond between two like atoms of a non-metal or metalloid to those atoms.", "Electrons between the atoms, as in an electride, count as an atom's unless the density has a maximum there.", "The values leave out spin–orbit coupling.", "The remaining notes are on the crystal's structure and ground state.", "r²SCAN+U can choose the wrong magnetic order, or give one to a crystal that really has none."], "caution": "The crystal's structure or ground state is in some doubt; see the notes after the results.", "values": {"mean_charges_e": {"Bi": 2.09, "Ni": 1.32, "Ac": 2.28, "O": -1.33}, "mean_basin_volumes_Å3": {"Bi": 14.4, "Ni": 8.7, "Ac": 21.4, "O": 13.2}}, "structure": {"cell": {"a": 10.151, "b": 5.83, "c": 5.947, "beta": 124.4}, "sites": [["Bi", "2a", 0, 0, 0], ["Ni", "2d", 0, 0.5, 0.5], ["Ac", "4i", 0.246, 0, 0.7311], ["O", "4i", 0.2585, 0, 0.163], ["O", "8j", 0.0561, 0.2576, 0.3169]], "relaxed_in": "r²SCAN+U (U = 2.4 eV on Ni)", "starting_structure": "a calculated one from the Alexandria database"}, "ground_state": {"method": "r²SCAN+U", "program": "our DFT code", "energy_above_hull_meV_per_atom": 93, "magnetic_order": "ferromagnetic"}, "notes_on_the_results": {"notes": ["The remaining notes are on the crystal's structure and ground state.", "The crystal comes out as a metal with its U, which suits insulators: a U favours moments, and an order of charges or orbitals that would open a gap can be missed."]}, "run_times": {"this_property": ["Our DFT code, r²SCAN+U single point with Bader charges (10 atoms, 1,024 k-points, spin-polarised): 3.8 min on 16 vCPUs (Intel Xeon)."]}}